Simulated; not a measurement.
{"material": "amorphous B₅₃Ca₂₀Si₁₈Al₉ oxide", "family": "silicate glasses and oxynitrides", "design": {"base": "B", "second": "Al", "second_percent": 9, "third": "Si", "third_percent": 18, "fourth": "Ca", "fourth_percent": 20, "nitrogen": 0}, "nominal_atomic_percent": {"Al": 3.61, "B": 21.29, "Ca": 8.03, "O": 59.84, "Si": 7.23}, "method": "One cell of this glass, which learned potentials quenched from the melt and DFT then relaxed. One cell's values scatter about the glass's. Springs kept the hot anions from pairing. So fast a quench leaves more disorder than a real glass has, and the composition may really crystallise or unmix. VASP then calculated the cells in r²SCAN+rVV10 at one k-point, without spin. A cell counts as relaxed if no force is over 0.15 eV/Å. A learned potential proposes how the ions follow a strain or a field, and directions in which it slides are pinned. That can leave one cell's modulus a fifth too high. The moduli are Voigt's averages, an upper bound. Neighbours are counted within 1.32 times the cation's usual distance to its three nearest anions, and their means are over the cations. The mean bond length averages each kind of bond's median. The formation energy is from the elements' crystals and molecules, whose runs had their own cutoff and k-meshes, with no correction. The electrons' responses are plain r²SCAN's. The spectrum is of independent electrons on a finer mesh, with the empty bands raised by HSE06's shift. Tauc's line is fitted where α is 30,000 to 200,000 per cm, and no gap is given where it ends well below the cells' lowest transitions. The index is at 633 nm, from ε∞ in a finite field, with that spectrum's dispersion.", "check_against_measurements": {"summary": "Against measurements on dense films and bulk glasses of oxides and oxynitrides, this method's mean error, and its root-mean-square error in a change, were: density 1% low and 5% (45 cases); Young's modulus 18% low and 21% (29 cases); index 1% high and 3% (34 cases); dielectric constant κ 3% low and 37% (76 cases); Tauc gap 13% low and 23% (31 cases, and 1 with no value). Over amorphous materials of all sorts, they were 1% high and 2% for 50 bond lengths, and 1% high and 13% for 53 coordination numbers. No formation energy or thermal conductivity was compared.", "properties": {"density": {"bar": "met", "least_change_taken_as_resolved": "12%"}, "Young's modulus": {"bar": "missed, with an error in a change of 21% (23% among films), against a bar of 11% and 64% for predicting no change", "least_change_taken_as_resolved": "26%"}, "refractive index": {"bar": "missed, with an error in a change of 4.1% among films, against a bar of 3.5% and 19% for predicting no change", "least_change_taken_as_resolved": "7%"}, "dielectric constant κ": {"bar": "missed, with an error in a change of 37% (45% among films), against a bar of 15% and 90% for predicting no change", "least_change_taken_as_resolved": "57%"}, "Tauc gap": {"bar": "missed, with an error in a change of 23%, against a bar of 9% and 39% for predicting no change", "least_change_taken_as_resolved": "26%"}, "mean bond length": {"bar": "missed, with an error in a change of 2.7% among films, against a bar of 2% and 22% for predicting no change", "least_change_taken_as_resolved": "4%"}, "mean coordination number": {"bar": "missed, with an error in a change of 13% (15% among films), against a bar of 10% and 69% for predicting no change", "least_change_taken_as_resolved": "17%"}}}, "atoms_in_the_cell": {"Al": 4, "B": 22, "Ca": 8, "O": 61, "Si": 7}, "density_g_per_cm3": 2.542, "youngs_modulus_gpa": 74.553, "mean_coordination": 4.317, "mean_bond_length_angstrom": 1.826, "formation_energy_ev_per_atom": -2.885, "bulk_modulus_gpa": 65.22, "shear_modulus_gpa": 28.466, "failures": [], "structure_from_the_learned_potential": {"cubic_cell_side_angstrom": 10.688, "positions_angstrom": {"Al": [[9.973, 7.648, 0.953], [8.571, 7.688, 4.492], [8.433, 2.79, 8.937], [2.772, 5.166, 6.313]], "B": [[8.77, 1.933, 0.919], [9.991, 3.578, 2.437], [2.466, 8.323, 4.673], [8.094, 2.281, 5.129], [6.033, 1.714, 6.561], [10.336, 8.953, 2.97], [1.055, 5.452, 0.495], [9.846, 9.981, 5.194], [8.529, 10.413, 10.549], [3.899, 10.016, 3.332], [4.848, 7.908, 0.598], [0.733, 6.574, 5.05], [6.767, 4.897, 8.45], [3.552, 1.738, 2.543], [7.86, 0.882, 2.983], [7.07, 7.215, 7.683], [4.664, 2.542, 0.468], [2.632, 7.805, 6.992], [6.52, 9.429, 3.476], [3.412, 9.983, 10.49], [10.46, 4.852, 9.127], [1.682, 3.648, 2.074]], "Ca": [[2.336, 7.475, 1.771], [3.881, 5.02, 10.039], [7.573, 10.089, 7.496], [5.634, 6.482, 5.014], [6.005, 0.007, 0.855], [6.932, 4.745, 0.85], [9.452, 5.054, 6.439], [0.87, 0.571, 1.454]], "O": [[2.718, 4.032, 7.678], [4.773, 2.237, 9.78], [5.268, 10.035, 3.207], [9.333, 2.679, 5.852], [5.676, 0.882, 7.642], [8.013, 5.991, 4.774], [4.326, 1.484, 1.302], [7.333, 5.84, 7.532], [8.482, 1.416, 4.032], [6.15, 8.316, 0.318], [7.523, 10.216, 2.955], [9.055, 1.351, 8.102], [9.62, 4.026, 8.481], [6.371, 5.222, 3.014], [1.892, 8.001, 8.113], [8.628, 9.077, 0.322], [0.185, 4.632, 10.385], [1.164, 5.441, 5.673], [6.044, 5.403, 9.459], [3.438, 6.723, 6.787], [9.388, 0.642, 0.401], [10.563, 9.839, 4.001], [8.249, 2.826, 10.654], [0.422, 6.335, 1.392], [2.237, 10.5, 10.614], [6.764, 8.234, 3.996], [2.52, 8.74, 5.964], [0.743, 2.242, 7.351], [6.493, 7.919, 6.734], [1.952, 6.326, 10.218], [2.627, 2.519, 5.566], [4.324, 2.423, 3.527], [3.981, 4.68, 5.102], [8.39, 6.67, 0.454], [7.598, 7.907, 8.8], [9.348, 8.008, 2.894], [7.048, 3.586, 8.218], [7.621, 1.531, 1.8], [0.168, 5.969, 8.362], [10.192, 7.026, 5.244], [3.305, 8.797, 3.688], [8.782, 9.205, 5.496], [10.317, 0.201, 6.098], [10.676, 8.042, 10.009], [3.12, 0.366, 3.009], [4.422, 6.709, 0.887], [3.099, 1.373, 7.94], [0.556, 3.95, 2.835], [7.463, 10.679, 9.794], [2.081, 4.57, 1.139], [8.877, 4.34, 2.732], [4.415, 10.344, 9.557], [3.921, 8.996, 0.718], [7.415, 3.482, 4.775], [1.686, 7.284, 4.236], [0.42, 8.998, 1.853], [9.911, 2.434, 1.7], [4.895, 3.759, 0.868], [2.27, 2.418, 2.219], [5.141, 2.594, 6.082], [7.233, 1.417, 6.022]], "Si": [[4.062, 3.049, 4.962], [2.299, 2.535, 7.164], [0.985, 7.161, 9.176], [7.622, 7.875, 10.424], [10.046, 1.605, 6.85], [7.659, 4.722, 3.772], [4.451, 1.056, 8.724]]}}, "structure_relaxed_by_dft": {"cubic_cell_side_angstrom": 10.631, "positions_angstrom": {"Al": [[9.836, 7.677, 1.01], [8.505, 7.688, 4.431], [8.331, 2.785, 8.882], [2.738, 5.184, 6.366]], "B": [[8.715, 1.891, 0.86], [9.88, 3.553, 2.377], [2.437, 8.291, 4.636], [8.285, 2.313, 5.144], [6.147, 1.655, 6.414], [10.352, 8.975, 2.989], [0.969, 5.487, 0.502], [9.898, 9.86, 5.277], [8.471, 10.333, 10.449], [3.843, 9.979, 3.262], [4.756, 7.814, 0.558], [0.724, 6.491, 4.998], [6.661, 4.867, 8.347], [3.465, 1.76, 2.522], [7.877, 0.953, 3.048], [7.003, 7.184, 7.619], [4.718, 2.397, 0.424], [2.527, 7.852, 6.993], [6.441, 9.441, 3.518], [3.351, 9.83, 10.256], [10.33, 4.879, 9.067], [1.62, 3.668, 2.04]], "Ca": [[2.313, 7.367, 1.804], [3.748, 5.084, 9.917], [7.667, 9.985, 7.426], [5.607, 6.458, 5.017], [5.929, 10.596, 0.759], [6.766, 4.721, 0.863], [9.335, 4.976, 6.324], [0.884, 0.607, 1.255]], "O": [[2.673, 4.098, 7.762], [5.26, 1.782, 9.891], [5.211, 9.979, 3.048], [9.542, 2.594, 5.877], [5.753, 0.774, 7.455], [7.909, 6.037, 4.655], [4.289, 1.454, 1.336], [7.207, 5.801, 7.404], [8.613, 1.688, 3.895], [6.037, 8.254, 0.25], [7.461, 10.33, 3.415], [9.028, 1.35, 8.124], [9.505, 4.035, 8.42], [6.221, 4.971, 3.08], [1.737, 8.094, 8.072], [8.473, 9.04, 0.419], [0.126, 4.654, 10.326], [1.153, 5.374, 5.657], [5.948, 5.402, 9.355], [3.331, 6.753, 6.868], [9.361, 0.631, 0.279], [10.621, 9.766, 4.085], [8.108, 2.798, 10.596], [0.333, 6.356, 1.412], [2.23, 10.46, 10.369], [6.686, 8.196, 3.925], [2.461, 8.738, 5.916], [0.869, 2.091, 7.567], [6.448, 7.94, 6.694], [1.855, 6.406, 10.17], [2.677, 2.5, 5.696], [4.183, 2.509, 3.497], [3.985, 4.677, 5.211], [8.266, 6.629, 0.522], [7.589, 7.809, 8.751], [9.295, 8.09, 2.866], [6.942, 3.548, 8.134], [7.621, 1.337, 1.755], [0.079, 6.011, 8.316], [10.117, 6.931, 5.137], [3.284, 8.758, 3.654], [8.801, 9.101, 5.521], [10.345, 0.091, 6.24], [10.465, 8.075, 9.972], [3.043, 0.392, 3.011], [4.404, 6.608, 0.934], [3.326, 1.575, 8.121], [0.488, 3.947, 2.809], [7.42, 10.546, 9.657], [2.023, 4.637, 1.145], [8.743, 4.298, 2.643], [4.385, 10.068, 9.305], [3.777, 8.85, 0.593], [7.676, 3.611, 4.981], [1.699, 7.21, 4.21], [0.473, 9.023, 1.86], [9.851, 2.431, 1.598], [4.753, 3.684, 0.613], [2.2, 2.428, 2.119], [5.27, 2.529, 5.902], [7.389, 1.401, 5.941]], "Si": [[4.055, 3.054, 4.98], [2.371, 2.555, 7.297], [0.862, 7.226, 9.134], [7.528, 7.813, 10.371], [10.124, 1.529, 6.954], [7.611, 4.685, 3.771], [4.66, 0.912, 8.664]]}}, "run_times": ["melt and quench on the learned potential PET-MAD-S 1.6 (with VASP's single points, to correct its pressure), 6 runs (97 to 102 atoms): 7,643 to 9,325 s each on 4 vCPUs (AMD EPYC).", "r²SCAN+rVV10 relaxation in VASP, 6 runs (97 to 102 atoms): 297 to 2,097 s each on 16 vCPUs (AMD EPYC, Intel Xeon).", "r²SCAN response to a field in VASP, 4 runs (97 to 102 atoms): 864 to 1,399 s each on 16 vCPUs (AMD EPYC, Intel Xeon).", "r²SCAN+rVV10 force constants in VASP, 4 runs (97 to 102 atoms): 444 to 633 s each on 16 vCPUs (AMD EPYC, Intel Xeon).", "r²SCAN+rVV10 elastic constants in VASP, 6 runs (97 to 102 atoms): 593 to 1,195 s each on 16 vCPUs (AMD EPYC, Intel Xeon).", "HSE06 levels in VASP, 4 runs (97 to 102 atoms): 89 to 189 s each on 16 vCPUs (AMD EPYC, Intel Xeon).", "r²SCAN optical spectrum in VASP, 4 runs (97 to 102 atoms): 472 to 707 s each on 16 vCPUs (AMD EPYC)."]}